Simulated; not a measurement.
{"formula": "SrSc2O4", "space_group": "Pnma", "property": "refractive index and optical absorption", "method": {"name": "r²SCAN by independent particles, moved to HSE06's gap, without excitons, local fields, phonons or spin–orbit coupling", "program": "our DFT code", "known_error": "In our tests on 54 crystals with direct gaps over 1.2 eV, it missed the refractive index measured below the gap by 3% on average, while Abbe numbers were about a quarter too high, and absorption near the edge was often only half the measured."}, "notes": ["The remaining notes are on the crystal's structure and ground state.", "The gap in r²SCAN is typically 20 to 30% too narrow, by our tests."], "caution": "The crystal's structure or ground state is in some doubt; see the notes after the results.", "values": {"refractive_index_at_long_wavelengths": 1.97, "electronic_permittivity": 3.88, "refractive_index_at_589_nm": 2.01, "refractive_index_at_589_nm_by_polarisation": {"along a": 1.98, "along b": 2.03, "along c": 2.01}, "birefringence_at_long_wavelengths": 0.046, "birefringence_at_589_nm": 0.049, "abbe_number": 41, "onset_of_direct_absorption_at_1_per_μm_eV": 5.75, "onset_above_band_gap_eV": 0.6, "onset_of_direct_absorption_at_10_per_μm_eV": 6.35, "direct_absorption_at_589_nm_per_μm": 0, "efficiency_of_an_ideal_solar_cell_0.5_μm_thick_by_direct_absorption_percent": 0.0}, "structure": {"cell": {"a": 9.696, "b": 3.186, "c": 11.296}, "sites": [["Sr", "4c", 0.2447, 0.25, 0.1536], ["Sc", "4c", 0.0697, 0.25, 0.39], ["Sc", "4c", 0.0787, 0.25, 0.8939], ["O", "4c", 0.0745, 0.25, 0.5738], ["O", "4c", 0.2925, 0.25, 0.8403], ["O", "4c", 0.3834, 0.25, 0.5204], ["O", "4c", 0.4783, 0.25, 0.2834]], "relaxed_in": "r²SCAN", "starting_structure": "a calculated one from the Alexandria database"}, "ground_state": {"method": "r²SCAN", "program": "our DFT code", "energy_above_hull_meV_per_atom": 0, "magnetic_order": "none"}, "notes_on_the_results": {"notes": ["Every transition is moved up by 1.14 eV, which makes the least direct gap 5.15 eV, as in HSE06. That is also its band gap.", "The transition across r²SCAN's least direct gap, at Γ, is forbidden or nearly so: its Kane energy 2|p|²/m is under 0.01 eV. The first transition at that point whose mean Kane energy is 1 eV or more lies 0.96 eV higher.", "Direct absorption that is under 1 per μm, but can still matter in a thick piece, begins at the least direct gap of 5.15 eV.", "Some polarisation reaches 1 per μm at 5.59 eV, and at 5.90 eV all of them do, a spread of 0.32 eV. By axis, it is first reached at 5.75 eV along a, 5.90 eV along b and 5.59 eV along c.", "Up to 12 eV, the mean ε₂, smoothed, has peaks of 5.7 at 7.1 eV and 7.8 at 9.7 eV.", "The onsets share the error of HSE06's gap. In our tests on crystals other than halides to which it gave 4 to 6 eV, HSE06 missed 14 measured band gaps by 0.4 eV on average, nearly always too narrow, and 28 edges of absorption by as much, either way.", "The remaining notes are on the crystal's structure and ground state.", "Only estimates put some other structures of this formula higher, so one may still be lower. They rest partly on a stored DFT result in ABINIT's r²SCAN, shifted by a fit to the scale of our DFT code's r²SCAN, and partly on a structure that a learned potential relaxed, and DFT didn't."]}, "run_times": {"this_property": ["Our DFT code, HSE06 single point with band energies (28 atoms, 24 k-points, bands at 1 k-point): 93 s on 16 vCPUs (AMD EPYC).", "Our DFT code, r²SCAN single point with independent-particle optics, 2 runs (28 atoms, 60 k-points): 39 s (1 k-point for the optics, 107 empty bands) and 11 min (138 empty bands) on 4 vCPUs (AMD EPYC).", "Together these used 73 vCPU-minutes."]}}